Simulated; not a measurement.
{"formula": "Na3BiO3", "space_group": "I-43m", "property": "band gap", "method": {"name": "HSE06, without phonons or spin–orbit coupling, but for the values that name the coupling", "program": "dft", "known_error": "In our tests on 56 compounds of Tl, Pb or Bi, HSE06 without spin–orbit coupling missed the measured gap by 0.5 eV on average, and was usually too wide."}, "notes": ["The change that spin–orbit coupling makes to the gap is from HSE06 made self-consistent with it.", "In our tests on 16 gaps under 4 eV, HSE06 with the coupling was 0.2 eV narrower than measured on average, and it can be 1 eV narrower in an ionic crystal."], "caution": "The crystal's structure or ground state is in some doubt; see the notes after the results.", "structure": {"cell": {"a": 9.606}, "sites": [["Na", "24g", 0.1229, 0.1229, 0.4021], ["Bi", "8c", 0.3575, 0.3575, 0.3575], ["O", "24g", 0.1289, 0.1289, 0.6436]], "relaxed_in": "r²SCAN", "starting_structure": "a calculated one from the Materials Project"}, "values": {"band_gap_eV": 4.13, "gap_type": "indirect", "valence_top_at": "Γ", "conduction_bottom_at": "H", "least_direct_gap_eV": 4.18, "least_direct_gap_at": "N", "band_gap_with_spin_orbit_eV": 3.95, "least_direct_gap_with_spin_orbit_eV": 4.0}, "ground_state": {"method": "r²SCAN", "program": "dft", "energy_above_hull_meV_per_atom": 0, "band_gap_eV": 3.42, "band_gap_with_spin_orbit_eV": 3.25, "magnetic_order": "none"}, "notes_on_the_results": {"notes": ["The remaining notes are on the crystal's structure and ground state.", "Learned potentials relaxed some other structures of this formula and put them higher, and DFT didn't calculate them, so one may still be lower."]}, "run_times": {"this_property": ["HSE06 single point with band energies, 2 runs (28 atoms): 27 s (2×2×2 k-mesh, bands at 1 k-point) and 74 s (3×3×3 k-mesh, bands at 3 k-points) on 16 vCPUs (AMD EPYC).", "HSE06+SOC single point with band energies (28 atoms, 2×2×2 k-mesh, bands at 1 k-point): 2.3 min on 32 vCPUs (AMD EPYC).", "Together these used 1.7 vCPU-hours."]}}